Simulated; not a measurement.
{"formula": "Fr3CoF6", "space_group": "P-1", "property": "vacancy", "of": {"defect": "Co vacancy", "charge": 0}, "method": {"name": "r²SCAN+U (U = 2.3 eV on Co) supercell, relaxed in a fixed cell", "program": "dft", "known_error": ""}, "notes": ["Only the neutral defect was calculated, though in a crystal with a gap a charged one may cost less.", "The values leave out spin–orbit coupling.", "The remaining notes are on the crystal's structure and ground state.", "Nearly all the compounds of Fr from which the hull is built are copies of like elements' compounds, so a missing competing phase is likelier than usual.", "In our tests on five chlorides and bromides, the gap in r²SCAN with a U was up to 1.5 eV too narrow. We have tested no fluoride, whose gap may be several eV too narrow.", "r²SCAN+U can choose the wrong magnetic order, or give one to a crystal that really has none.", "With a U, an order of the d orbitals can distort a crystal far more than it really does."], "structure": {"cell": {"a": 6.639, "b": 6.677, "c": 6.858, "alpha": 61.02, "beta": 61.83, "gamma": 60.44}, "sites": [["Fr", "1a", 0, 0, 0], ["Fr", "2i", 0.2507, 0.2437, 0.2629], ["Co", "1h", 0.5, 0.5, 0.5], ["F", "2i", 0.2662, 0.3346, 0.6616], ["F", "2i", 0.2784, 0.7413, 0.6607], ["F", "2i", 0.3649, 0.7016, 0.2484]], "relaxed_in": "r²SCAN+U (U = 2.3 eV on Co)", "starting_structure": "a guess, made by putting other elements into another crystal's structure, with its cell estimated from like compounds, by learned potentials and a fit to DFT's volumes"}, "values": {"formation_energy_with_its_atom_put_in_its_element_eV": null, "element_as": null, "change_of_net_moment_muB": null}, "ground_state": {"method": "r²SCAN+U", "program": "dft", "energy_above_hull_meV_per_atom": 0, "magnetic_order": "antiferromagnetic"}, "notes_on_the_results": {"notes": ["Its energy isn't settled. Of the 37 atoms over 5.2 Å away, it moves 8 by more than the 0.5 Å that is allowed. The largest such move is F's 1.71 Å, so the supercell may be too small for it, or the crystal unstable. The crystal itself has a lower form, into which the defect lets it relax. With the atom put back, the supercell of 60 atoms relaxes to 10 meV per atom under the crystal, or 0.58 eV in all. There F has moved furthest, by 1.57 Å, and to within 0.1 Å the space group is P-1. It changes how the orbitals are filled over 5.2 Å away, so the supercell has left the crystal's state. In a supercell of 60 atoms that repeats every 11.7 Å, the calculation gave 10.04 eV for the vacancy, against Co's fitted energy. The vacancy is set against the supercell relaxed without it, which lies 0.58 eV under the undistorted crystal. The cell's net moment changed by 1.00 μB. A lone vacancy's energy in this crystal may be very different, so nothing here counts as a value. A learned potential (PET-OMat) didn't learn Fr, so DFT started from the undistorted crystal. There was no general search for other minima, and one may be lower. Two further starting structures for DFT had a new bond between two of the vacancy's anions. None of those finished.", "The remaining notes are on the crystal's structure and ground state.", "The crystal's relaxation began in space group Fm-3m with 10 atoms in the primitive cell, and didn't keep that symmetry."]}, "run_times": {"this_property": ["Choice of a supercell: 2 s on 16 vCPUs (AMD EPYC).", "r²SCAN+U relaxation in a fixed cell, 2 runs (59 atoms, 8 k-points, spin-polarised): 56 min (27 steps) and 92 min (35 steps) on 16 vCPUs (AMD EPYC).", "r²SCAN+U relaxation in a fixed cell (60 atoms, 8 k-points, spin-polarised, 12 steps): 2.7 h on 32 vCPUs (Intel Xeon).", "r²SCAN+U single point, 3 runs (spin-polarised): from 46 s (20 atoms, 54 k-points) to 12 min (59 atoms, 18 k-points) on 16 vCPUs (Intel Xeon), summing to 14 min.", "r²SCAN+U single point (60 atoms, 18 k-points, spin-polarised): 26 min on 32 vCPUs (Intel Xeon).", "r²SCAN+U relaxation in a fixed cell, unfinished (59 atoms, 8 k-points, spin-polarised): 5.0 h on 16 vCPUs (Intel Xeon).", "r²SCAN+U relaxation in a fixed cell, unfinished, 3 runs (59 atoms, 8 k-points, spin-polarised): 5.0 h each on 32 vCPUs (Intel Xeon), summing to 15 h.", "r²SCAN+U relaxation in a fixed cell, with its SCF unconverged, 4 runs (8 k-points, spin-polarised): from 7.1 min (60 atoms) to 2.5 h (59 atoms, 15 steps) on 16 vCPUs, summing to 3.1 h.", "r²SCAN+U single point, with its SCF unconverged (60 atoms, 18 k-points, spin-polarised): 24 min on 16 vCPUs (Intel Xeon).", "Together these used 758 vCPU-hours.", "Its runs, timed or not, include those on the perfect crystal, but not any shared ones behind its element's energy."]}}